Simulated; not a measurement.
{"formula": "K2NiWO2(PO4)2", "space_group": "P4_12_12", "property": "relaxed structure and formation energy", "method": {"name": "r²SCAN+U (U = 2.4 eV on Ni and 3 eV on W)", "program": "dft", "known_error": "On oxides and halides with a U in our tests, it missed measured formation enthalpies by 0.03 eV per atom and volumes by 1% on average. Its competing phases and elements may have used any of our builds. Put on one zero, their energies agreed within 0.13 meV per atom in nine of ten, but about one magnetic run in fifty ended in another state."}, "notes": ["A learned potential took the relaxation's first steps, and DFT finished it. No distortion of lower symmetry was looked for, except any that an order of spins or orbitals brings, so the crystal may be unstable against one.", "The values with spin–orbit coupling rest on a further run, with no atom moved and the spins started along c. All the others leave it out.", "The hull is built from a list of measured and predicted phases of these elements, in the same method. Most of those were relaxed by a learned potential and then loosely by DFT, which in a few left the potential's cell as it was.", "The energies of the metals with a U, and of O₂, F₂ and Cl₂, each have a shift that is fitted to measured formation enthalpies.", "A label such as O1 counts that element's sites, in the structure's order.", "The formation energy is relative to bcc K, Ni's fitted energy, W's fitted energy, black P (measured enthalpies usually start from red P or else from white P, which lies higher) and O₂'s fitted energy.", "Our list of phases has no other structure of this formula, so none was compared.", "The formation energy isn't corrected for spin–orbit coupling.", "In our tests on oxides of divalent Mn or Ni, the gap in r²SCAN with a U was mostly too narrow, by up to 1.8 eV.", "r²SCAN+U can choose the wrong magnetic order, or give one to a crystal that really has none."], "caution": "Some of these results are doubtful; see the notes after them.", "values": {"formation_energy_eV_per_atom": -2.355, "energy_above_hull_meV_per_atom": 0, "band_gap_eV": 3.48, "gap_is_direct": false, "least_direct_gap_eV": 3.59, "density_g_per_cm3": 4.0, "volume_Å3_per_atom": 14.09, "magnetic_order": "ferromagnetic", "kind_of_order_is_decided_in_this_method": false, "net_moment_μB_per_formula_unit": 2.0, "band_gap_with_spin_orbit_eV": 3.4, "dimensions_of_bonding": 3, "is_polar": false, "nearest_neighbours_Å": {"P–O": 1.51, "W–O": 1.77, "Ni–O": 2.03, "K–O": 2.64}, "neighbours": {"K": "10 O (8 at 2.64 to 3.15 and 2 at 3.53 to 3.58 Å) and 1 Ni at 3.42 Å [1 more O at 4.04 Å]", "Ni": "6 O (2 at 2.03, 2 at 2.05 and 2 at 2.12 Å) [NiO₆ octahedron, angles 83 to 98°]", "W": "6 O (2 at 1.77, 2 at 1.97 and 2 at 2.07 Å) [WO₆ octahedron, uneven bonds, angles 81 to 100°]", "P": "4 O at 1.51 to 1.58 Å", "O1": "1 W at 1.77 Å, 1 Ni at 2.03 Å (W–O–Ni 135°) and 2 K at 3.07 and 3.15 Å", "O2": "1 P at 1.51 Å, 1 Ni at 2.12 Å (P–O–Ni 129°) and 2 K at 2.64 and 2.92 Å", "O3": "1 P at 1.58 Å, 1 W at 1.97 Å (P–O–W 139°) and 2 K at 3.53 and 3.58 Å", "O4": "1 P at 1.55 Å, 1 W at 2.07 Å (P–O–W 133°) and 1 K at 2.75 Å", "O5": "1 P at 1.52 Å, 1 Ni at 2.05 Å (P–O–Ni 131°) and 3 K (1 at 2.64, 1 at 2.80 and 1 at 3.01 Å)"}, "shortest_distances_of_other_pairs_Å": {"K–P": 3.22, "Ni–W": 3.51, "K–K": 3.77, "K–W": 3.79}, "lowest_mixture_of_other_formulas": [{"formula": "K2WO2(P2O7)", "space_group": "C2/c", "share_of_atoms": 0.438, "formation_energy_eV_per_atom": -2.463, "structure_is_from": "the Materials Project"}, {"formula": "K2Ni4(PO4)2(P2O7)", "space_group": "C2/c", "share_of_atoms": 0.391, "formation_energy_eV_per_atom": -2.189, "structure_is_from": "the Materials Project"}, {"formula": "K2W2O7", "space_group": "P2_1/c", "share_of_atoms": 0.172, "formation_energy_eV_per_atom": -2.32, "structure_is_from": "the Materials Project"}], "energy_above_that_mixture_meV_per_atom": -24}, "structure": {"cell": {"a": 9.177, "c": 10.706}, "sites": [["K", "8b", -0.0016, 0.2854, 0.2123], ["Ni", "4a", 0.8632, 0.8632, 0], ["W", "4a", 0.3906, 0.3906, 0], ["P", "8b", 0.1699, 0.6782, 0.0027], ["O", "8b", 0.0082, 0.0442, 0.6319], ["O", "8b", 0.0067, 0.6834, 0.9834], ["O", "8b", 0.0161, 0.2811, 0.778], ["O", "8b", 0.2189, 0.7623, 0.1212], ["O", "8b", 0.2393, 0.2466, 0.6413]], "relaxed_in": "r²SCAN+U (U = 2.4 eV on Ni and 3 eV on W)", "before_relaxation": {"source": "a measured one from the Crystallography Open Database", "space_group": "P4_12_12", "cell": {"a": 9.161, "c": 10.678}, "sites": [["K", "8b", 0.0001, 0.2897, 0.2025], ["Ni", "4a", 0.8619, 0.8619, 0], ["W", "4a", 0.3901, 0.3901, 0], ["P", "8b", 0.1698, 0.6772, 0.0031], ["O", "8b", 0.0059, 0.0447, 0.6321], ["O", "8b", 0.0066, 0.6847, 0.9826], ["O", "8b", 0.0138, 0.2839, 0.7779], ["O", "8b", 0.219, 0.7602, 0.1222], ["O", "8b", 0.2386, 0.2448, 0.6425]]}}, "measured": ["Measured at an unlisted temperature: a = 9.161 Å and c = 10.678 Å (Peuchert et al., Acta Crystallographica C, 1995; COD 2003949). The relaxed volume is 0.6% larger. In the measured cell, the relaxed fractional coordinates put every atom within 0.12 Å of its measured place."], "notes_on_the_results": {"notes": ["The lowest orders that were compared lie within 1 meV per magnetic atom of each other, so in this method the crystal would order only below about 10 K, if at all, unless other pairs of spins couple more strongly.", "Through its 6 O, Ni shares corners with 2 W and 4 P. Through its 6 O, W shares corners with 2 Ni and 4 P. Through its 4 O, P shares corners with 2 Ni and 2 W. That count leaves out K.", "The relaxed crystal is itself among the listed phases, one from the Materials Project, and the Materials Project or the COD lists a sample in its space group.", "The magnetic order is undecided, since the lowest states are too close to rank with confidence.", "Occupations of the d shells' natural orbitals, out of 1 for each spin, with U = 2.4 eV on Ni and 3 eV on W: Ni, majority 1.00 × 3, 0.99 × 2 and minority 1.00 × 2, 0.99, 0.13, 0.11; W, majority 0.40, 0.37, 0.35, 0.34, 0.32 and minority 0.40, 0.37, 0.35, 0.33, 0.31.", "The band gap runs from the top of the valence bands at M in the majority spin to the bottom of the conduction bands at Γ in the other. The least direct gap within one spin lies at a point near k = (0.17, 0.17, 0). Here k is in the reciprocal axes of the conventional cell."]}, "run_times": {"relaxation_and_ground_state": ["The learned potential PET-OMat, first guess at the structure, which DFT may not use (64 atoms): 18 s on 4 vCPUs (AMD EPYC).", "r²SCAN+U single point, 12 runs: from 18 s (64 atoms, 3×3×3 k-mesh, light settings) to 93 s (128 atoms, 2×2×2 k-mesh, spin-polarised, light settings) on 16 vCPUs (AMD EPYC), summing to 12 min.", "r²SCAN+U relaxation (64 atoms, 3×3×3 k-mesh, spin-polarised, 8 steps): 84 s on 16 vCPUs (AMD EPYC).", "r²SCAN+U single point with band energies, 4 runs (64 atoms, spin-polarised): from 44 s (8 k-points, bands at 13 k-points) to 1.7 min (54 k-points, bands at 15 k-points) on 16 vCPUs (AMD EPYC), summing to 5.1 min.", "r²SCAN+U+SOC single point with band energies (64 atoms, 8 k-points, bands at 13 k-points): 1.9 min on 16 vCPUs (AMD EPYC).", "Together these used 5.3 vCPU-hours."]}}